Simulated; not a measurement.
{"formula": "NaPb2PuCl8", "space_group": "P2/m", "property": "magnetic ground state among collinear orders", "method": {"name": "r²SCAN+U (U = 1 eV on Pu)", "program": "dft", "known_error": "Our tests don't give its error for the magnetic order of a compound of Np or Pu, and it can choose the wrong order, or give one to a crystal that really has none."}, "notes": ["The moments are spins alone, and a site's is that within a sphere whose radius is about 0.4 of its atom's shortest bond.", "The values with spin–orbit coupling rest on a further run, with no atom moved and the spins started along c. All the others leave it out. A small change in an actinide's spin doesn't show that the coupling matters little.", "The moments on plutonium are the spins alone, without the orbital moment, which opposes the spin and is usually as large or larger. The real moments on plutonium, and their order, may be quite different, or they may vanish. With five 5f electrons plutonium's real moment is about 1 μB at most, and with six it is zero, so a larger spin here doesn't mean a larger real moment.", "With spin–orbit coupling a gap in r²SCAN+U is usually too narrow, so it needn't be nearer the real one than the gap without."], "caution": "Some of these results are doubtful; see the notes after them.", "structure": {"cell": {"a": 6.451, "b": 8.656, "c": 6.66, "beta": 90.27}, "sites": [["Na", "1a", 0, 0, 0], ["Pb", "2l", 0.5, 0.2394, 0.5], ["Pu", "1b", 0, 0.5, 0], ["Cl", "2m", 0.2628, 0, 0.6632], ["Cl", "2n", 0.2439, 0.5, 0.6657], ["Cl", "4o", 0.2289, 0.258, 0.15]], "relaxed_in": "r²SCAN+U (U = 1 eV on Pu)", "starting_structure": "a calculated one from the Alexandria database"}, "values": {"magnetic_order": "ferromagnetic", "kind_of_order_is_decided_in_this_method": false, "net_moment_μB_per_formula_unit": 5.0, "magnetisation_T": 0.16, "site_moments_μB": {"Pu": 4.73}, "with_spin_orbit": {"sizes_of_spin_moments_μB": {"Pu": 4.56}, "net_spin_moment_μB_per_formula_unit": 4.85}, "without_it_on_the_same_k_points": {"sizes_of_spin_moments_μB": {"Pu": 4.73}, "net_spin_moment_μB_per_formula_unit": 5.0}, "list_of_orders": [{"order": "spins opposed in none of the Pu–Pu pairs at 6.45 Å, all at 6.66 Å and all at 8.66 Å", "energy_meV_per_magnetic_atom": -0.6}, {"order": "spins opposed in none of the Pu–Pu pairs at 6.45 Å, all at 6.66 Å and none at 8.66 Å", "energy_meV_per_magnetic_atom": -0.5}, {"order": "spins opposed in all of the Pu–Pu pairs at 6.45 Å, none at 6.66 Å and none at 8.66 Å", "energy_meV_per_magnetic_atom": -0.3}, {"order": "spins opposed in all of the Pu–Pu pairs at 6.45 Å, none at 6.66 Å and all at 8.66 Å", "energy_meV_per_magnetic_atom": -0.3}, {"order": "parallel spins", "energy_meV_per_magnetic_atom": 0}]}, "ground_state": {"method": "r²SCAN+U", "program": "dft", "energy_above_hull_meV_per_atom": 37}, "notes_on_the_results": {"notes": ["By their coarse meshes of k-points, the list's energies can be several meV off.", "The lowest orders that were compared lie within 1 meV per magnetic atom of each other, so in this method the crystal would order only below about 10 K, if at all, unless other pairs of spins couple more strongly.", "The magnetic order is undecided, since the lowest states are too close to rank with confidence. One of them has opposed spins and no net moment, and the values are for another.", "No state is clearly lower than this one, of those found from eight collinear starts. The list's distances and energies, per Pu, are from rougher runs with fewer k-points, on the structure relaxed from parallel spins. With the full k-points, and relaxed only where that promised a gain, the best other state lies 0.1 meV per Pu lower. That is so slight that parallel spins are shown by convention. The list leaves out further states, from −0.2 up.", "The electrons with a U may settle in several states, and this is the lowest that a search found in this cell."]}}